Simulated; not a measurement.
{"formula": "CsHoCdTe3", "space_group": "Cmcm", "property": "point defect", "of": {"defect": "Ba on Cs's site"}, "method": {"name": "HSE06 supercell at one k-point, with the atoms held where r²SCAN+rVV10 left them after a search in PBEsol, and corrected for its size", "program": "VASP 6.6.1, with our DFT code for the band gap and the permittivities, and pydefect 0.10.1 for the correction"}, "notes": ["Charges from +1 to −1 were calculated, in a supercell of 48 atoms whose images lie 10.7 Å apart. There, at one mean-value k-point, away from Γ, VASP relaxed eleven defect structures with PBEsol, and then, with r²SCAN+rVV10, the best at each charge that the defect held. A relaxation stops, often at its first step in the second functional, once it is predicted to gain under 4 meV more in the first or 8 meV in the second, and that gain is counted. One that runs out of steps may have up to 50 meV left. The size correction (after Kumagai and Oba) uses a static permittivity of 7.3 to 14.3 by axis.", "This Ba has its usual valence at a charge of +1, so at −1 the last electrons may be trapped on the host's atoms beside it. Only the nearest neighbours are listed, so longer bonds may be left out.", "The remaining notes are on the crystal's structure and ground state.", "Ho is calculated as trivalent, with its 4f electrons held in the core, so their moment and levels are left out. Its PAW file is pslibrary's, regenerated with an added f projector that was set by agreement with VASP.", "The gap in r²SCAN+rVV10 is typically 20 to 30% too narrow, by our tests.", "With spin–orbit coupling a gap in r²SCAN+rVV10 is usually too narrow, so it needn't be nearer the real one than the gap without.", "The ground state's values with spin–orbit coupling are our DFT code's without it, plus the changes that VASP finds in r²SCAN, since our DFT code can't add it with our PAW files that hold 4f electrons in the core."], "caution": "The crystal's structure or ground state is in some doubt; see the notes after the results.", "structure": {"cell": {"a": 4.476, "b": 16.729, "c": 11.731}, "sites": [["Cs", "4c", 0, 0.2512, 0.25], ["Ho", "4a", 0, 0, 0], ["Cd", "4c", 0, 0.5414, 0.25], ["Te", "4c", 0, 0.936, 0.25], ["Te", "8f", 0, 0.3758, 0.5442]], "relaxed_in": "r²SCAN+rVV10", "starting_structure": "a measured one from the Crystallography Open Database"}, "values": {"host_band_gap_eV": 2.19, "stable_charges": [1, -1], "transition_levels": [{"charges": "+1/-1", "above_valence_band_eV": 2.0, "below_conduction_band_eV": 0.19}]}, "ground_state": {"method": "r²SCAN+rVV10", "program": "our DFT code", "energy_above_hull_meV_per_atom": 0, "magnetic_order_without_4f_moments": "none"}, "notes_on_the_results": {"notes": ["VASP then ran HSE06 on three of the defect's structures and on the perfect cell, with the atoms held. Those are the states that were stable in r²SCAN or might become so, and the hybrid hasn't tested any other charge. The valence-band top is the perfect cell's highest level, moved by r²SCAN's step from its k-point to the true top, and the gap of 2.2 eV is HSE06's by our DFT code. These values leave out spin–orbit coupling, which narrows the ground state's gap by 0.25 eV. The 4f electrons of Ho are held in the core, so any band edge, level or trapping that they would bring is left out.", "As the Fermi level rises through the gap, the defect's charge goes from +1 to −1. (+1/−1) lies 2.00 eV above the valence-band top and 0.19 eV below the conduction-band bottom. It takes more than one electron at once (negative U), and there the charge 0 lies 0.14 eV higher by a hydrogen-like estimate.", "Counting from the valence-band top, the study from r²SCAN+rVV10's energies, in the same gap, has (+1/−1) at 1.90 eV.", "At a charge of +1, it has 8 Te at 3.73 to 4.07 Å, 2 Cd at 4.05 to 4.16 Å and 2 Cs at 4.58 to 4.62 Å, where Cs had 8 Te at 3.82 to 4.03 Å, 2 Cd at 4.16 Å and 2 Cs at 4.48 Å. At a charge of −1, it has 7 Te at 3.43 to 4.22 Å, 2 Cd at 3.86 to 3.98 Å and 1 Cs at 4.55 Å, where Cs had 8 Te at 3.82 to 4.03 Å, 2 Cd at 4.16 Å and 2 Cs at 4.48 Å (of which 1 Cs is now 4.74 Å away and 1 Te is now 4.32 Å away), and lies 0.5 Å off the site, and one Te atom has moved 0.8 Å towards the defect's site.", "At a charge of −1 the extra electrons spread widely from each of the search's usual starting structures that settled in PBEsol, whose conduction band lies too low. So four distorted starting structures were relaxed again at a k-point where that band lies 0.35 eV higher. The lowest structure that kept those electrons localised was relaxed in r²SCAN+rVV10 at the usual k-point, and kept them there too.", "The remaining notes are on the crystal's structure and ground state.", "The ground state's band edges weren't searched for again with spin–orbit coupling, so its gap with that may be too wide."], "on_the_method": {"known_error": "Twenty donors' levels were 0.13 eV from measured ones on average, but the eight deeper than 0.1 eV were 0.3 off and the worst 1.2."}}, "run_times": {"this_property": ["Our DFT code, r²SCAN single point, 2 runs (12 atoms): 14 s (24 k-points) and 29 s (120 k-points) on 4 vCPUs (Intel Xeon).", "Our DFT code, r²SCAN single point with band energies (12 atoms, 24 k-points, bands at 48 k-points): 6 s on 16 vCPUs (AMD EPYC).", "Our DFT code, r²SCAN single point with band energies, 2 runs (12 atoms): 20 s (24 k-points, bands at 8 k-points) and 31 s (81 k-points, bands at 4 k-points) on 4 vCPUs (Intel Xeon).", "Our DFT code, HSE06 single point with band energies (12 atoms, 24 k-points, bands at 1 k-point): 2.5 min on 16 vCPUs (AMD EPYC).", "Our DFT code, r²SCAN DFPT Γ-point phonons, permittivity and Born charges with their ground state (12 atoms, 48 k-points, 256-point k-mesh for the field's response in a reduced basis): 9.7 min on 16 vCPUs (AMD EPYC).", "pydefect, finite-size charge corrections, 13 runs: 2 to 4 s each on 4 vCPUs (AMD EPYC), summing to 29 s.", "Its runs, timed or not, include those on the perfect crystal, and the semilocal search for the defect's structures."]}}